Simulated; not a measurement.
{"formula": "AgZn2Al", "space_group": "Pmm2", "property": "electric field gradients and quadrupole couplings", "method": {"name": "r²SCAN", "program": "dft", "known_error": "In our tests on 74 crystals, 83 quadrupole couplings of various elements lay typically 10% from the measured ones, and within 25% four times in five, though small ones can be far off."}, "notes": ["The gradients are for atoms at rest. Vzz is the tensor's principal value of largest size. A coupling is the size of eQVzz/h, for the isotope's tabulated quadrupole moment Q (Stone, IAEA, INDC(NDS)-0833, 2021). A site's number counts its element's sites in the structure's order."], "caution": "Some of these results are doubtful; see the notes after them.", "values": {"sites": {"Ag": {"Vzz_1e21_V_per_m2": 1.58, "asymmetry": 0.09}, "Zn1": {"Vzz_1e21_V_per_m2": -1.5, "asymmetry": 0.29, "isotope": "67Zn", "quadrupole_coupling_size_MHz": 4.42, "highest_NQR_line_MHz": 1.3}, "Zn2": {"Vzz_1e21_V_per_m2": 1.43, "asymmetry": 0.16, "isotope": "67Zn", "quadrupole_coupling_size_MHz": 4.21, "highest_NQR_line_MHz": 1.26}, "Al": {"Vzz_1e21_V_per_m2": -0.14, "asymmetry": 0.61, "Vzz_axis": "along c", "isotope": "27Al", "quadrupole_coupling_size_MHz": 0.489, "highest_NQR_line_MHz": 0.138}}}, "structure": {"cell": {"a": 2.849, "b": 4.513, "c": 4.769}, "sites": [["Ag", "1a", 0, 0, 0], ["Zn", "1c", 0.5, 0, 0.499], ["Zn", "1d", 0.5, 0.5, 0.8171], ["Al", "1b", 0, 0.5, 0.3261]], "relaxed_in": "r²SCAN", "starting_structure": "a calculated one from the Alexandria database"}, "ground_state": {"method": "r²SCAN", "program": "dft", "energy_above_hull_meV_per_atom": 43, "magnetic_order": "none"}, "notes_on_the_results": {"notes": ["At Al, a coarser mesh of k-points changes the gradient by 8%.", "By Löwdin's projections, Al's p orbital along the axis of Vzz holds 1.09 electrons, and the two across it 0.97 each on average. These counts move charge from anions to cations, so they compare only between sites with like neighbours, and to about 0.03 electron. In our tests an imbalance of under 0.2 electron followed the gradient poorly.", "At Ag, Zn1 and Zn2, a coarser mesh of k-points may change the gradient by up to a quarter, or by 0.04 × 10²¹ V/m² where it is small."]}, "run_times": {"this_property": ["r²SCAN single point with electric field gradients, 2 runs (4 atoms): 38 s (6,240 k-points) and 54 s (16,184 k-points) on 16 vCPUs (Intel Xeon).", "r²SCAN single point (4 atoms, 3,366 k-points): 62 s on 4 vCPUs (Intel Xeon).", "Together these used 29 vCPU-minutes."]}}